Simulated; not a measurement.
{"formula": "Sr6PdAu5", "space_group": "Cmmm", "property": "Mössbauer parameters", "of": {"nucleus": "197Au"}, "method": {"name": "r²SCAN", "program": "dft", "known_error": "Those of linear gold(I) were 11 to 38% too small, and those of square-planar gold(III) up to 1.9 mm/s off, most of all where the measured one is near zero."}, "notes": ["Spin–orbit coupling is left out, which can move the gradients at and beside Au. In our tests it moved some heavy elements' by next to nothing, and Bi's in Bi₂Se₃ by over half.", "The line was fitted to shifts from −1.47 to +2.45 mm/s, so one outside that range may be further off."], "caution": "Some of these results are doubtful; see the notes after them.", "values": {"sites": {"Au1": {"isomer_shift_mm_per_s": null, "quadrupole_splitting_mm_per_s": 0.23}, "Au2": {"isomer_shift_mm_per_s": null, "quadrupole_splitting_mm_per_s": -0.22, "Vzz_1e21_V_per_m2": -2.04, "asymmetry": 0.08, "Vzz_axis": "along c"}, "Au3": {"isomer_shift_mm_per_s": null, "quadrupole_splitting_mm_per_s": null}}}, "structure": {"cell": {"a": 5.35, "b": 16.052, "c": 7.6}, "sites": [["Sr", "4k", 0, 0, 0.2481], ["Sr", "8n", 0, 0.3345, 0.2486], ["Pd", "2b", 0.5, 0, 0], ["Au", "2c", 0.5, 0, 0.5], ["Au", "4i", 0, 0.1647, 0], ["Au", "4j", 0, 0.1674, 0.5]], "relaxed_in": "r²SCAN", "starting_structure": "a calculated one from the Alexandria database"}, "ground_state": {"method": "r²SCAN", "program": "dft", "energy_above_hull_meV_per_atom": 65, "magnetic_order": "none"}, "notes_on_the_results": {"notes": ["The parameters are for atoms at rest. Velocities are for the γ ray of 77.3 keV. The splitting has the sign of eQVzz, for the ground level's tabulated quadrupole moment Q of +547 mb (Stone, IAEA, INDC(NDS)-0833, 2021). A site's number counts its element's sites in the structure's order.", "At Au1 the isomer shift comes out as +7.01 mm/s.", "At Au1, a coarser mesh of k-points changes the quadrupole splitting by 0.07 mm/s.", "So its gradient, in 10²¹ V/m², isn't given as a value: Vzz = +2.13 along c and η = 0.08.", "At Au2 the isomer shift comes out as +7.09 mm/s.", "At Au2, a coarser mesh of k-points changes the quadrupole splitting by 0.03 mm/s.", "At Au3 the isomer shift comes out as +6.94 mm/s.", "At Au3 the calculation gives a quadrupole splitting of −0.02 mm/s, from Vzz = −0.148 along b and η = 0.62 (a coarser mesh of k-points changes it by 0.05 mm/s), with Vzz in 10²¹ V/m². The mesh changes the quadrupole splitting by more than its size, so it isn't given as a value.", "By Löwdin's projections in the DFT code, Au1's d orbitals hold 9.70 electrons, and dxy + dx²−y² − (dxz + dyz)/2 − dz² is 0.00, with z along the axis of Vzz; Au2's d orbitals hold 9.70 electrons, and dxy + dx²−y² − (dxz + dyz)/2 − dz² is 0.00, with z along the axis of Vzz; Au3's d orbitals hold 9.71 electrons, and dxy + dx²−y² − (dxz + dyz)/2 − dz² is 0.00, with z along the axis of Vzz. These counts move charge from anions to cations, so they compare only between sites with like neighbours, and to about 0.03 electron. A positive imbalance makes Vzz more positive, but uneven p orbitals, which aren't counted, often outweigh it.", "The isomer shift is against a source in Pt, from the density at the nucleus by a straight line that is fitted to the measured shifts of 12 sites. It misses those by nearly a fifth of their range, so the shift isn't given as a value."]}, "run_times": {"this_property": ["r²SCAN single point with electric field gradients (12 atoms, 560 k-points): 2.8 min on 4 vCPUs (Intel Xeon).", "r²SCAN single point with electric field gradients on a coarser k-mesh as a check (12 atoms, 270 k-points): 37 s on 4 vCPUs (Intel Xeon).", "r²SCAN single point (12 atoms, 270 k-points): 13 s on 16 vCPUs (AMD EPYC).", "Together these used 17 vCPU-minutes."]}}